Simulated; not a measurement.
{"formula": "Tl4PuCl7", "space_group": "C2/m", "property": "refractive index and optical absorption", "method": {"name": "r²SCAN+rVV10 by independent particles, moved to HSE06's gap, without excitons, local fields, phonons or spin–orbit coupling", "program": "dft", "known_error": "We have no test on magnets, and in our tests on 54 other crystals with direct gaps over 1.2 eV, it missed the refractive index measured below the gap by 3% on average."}, "notes": ["Spin–orbit coupling, which is left out, splits a partly filled f shell, and may change the gap and this spectrum markedly.", "The onsets share the error of HSE06's gap. We have no test on such magnets, and in our tests on four magnetic dioxides of actinides HSE06 missed the measured gap by 0.3 eV on average.", "The remaining notes are on the crystal's structure and ground state.", "A partly filled 5f shell has several states in r²SCAN, and a calculation can end in one that is up to 0.1 eV per atom above the lowest, with another gap and another ranking of the magnetic orders.", "r²SCAN puts the filled 5f levels of plutonium too high and the empty ones too low, so the real gap may be much wider than r²SCAN's, as it was by 1.5 to 2 eV in our tests of three dioxides.", "With spin–orbit coupling a gap in r²SCAN+rVV10 is usually too narrow, so it needn't be nearer the real one than the gap without.", "r²SCAN+rVV10 can choose the wrong magnetic order, or give one to a crystal that really has none."], "caution": "The crystal's structure or ground state is in some doubt; see the notes after the results.", "structure": {"cell": {"a": 19.511, "b": 5.42, "c": 7.121, "beta": 103.71}, "sites": [["Tl", "4i", 0.2941, 0, 0.7877], ["Tl", "4i", 0.4156, 0, 0.3708], ["Pu", "2a", 0, 0, 0], ["Cl", "2b", 0, 0.5, 0], ["Cl", "4i", 0.0775, 0, 0.3638], ["Cl", "4i", 0.1243, 0, 0.891], ["Cl", "4i", 0.271, 0, 0.3462]], "relaxed_in": "r²SCAN+rVV10", "starting_structure": "a calculated one from the Alexandria database"}, "values": {"refractive_index_at_long_wavelengths": 1.86, "electronic_permittivity": 3.48, "refractive_index_at_589_nm": 1.9, "refractive_index_at_589_nm_by_polarisation": {"at 18° from c": 1.87, "along b": 1.9, "at 31° from a": 1.92}, "birefringence_at_long_wavelengths": 0.051, "birefringence_at_589_nm": 0.056, "abbe_number": 39, "onset_of_direct_absorption_at_1_per_μm_eV": 5.32, "onset_above_band_gap_eV": 1.68, "onset_of_direct_absorption_at_10_per_μm_eV": 5.99, "direct_absorption_at_589_nm_per_μm": 0, "efficiency_of_an_ideal_solar_cell_0.5_μm_thick_by_direct_absorption_percent": 0.0}, "ground_state": {"method": "r²SCAN+rVV10", "program": "dft", "energy_above_hull_meV_per_atom": 82, "magnetic_order": "antiferromagnetic"}, "notes_on_the_results": {"notes": ["Every transition is moved up by 2.60 eV, which makes the least direct gap 3.66 eV, as in HSE06. That is also its band gap, to within 0.02 eV.", "The transition across r²SCAN+rVV10's least direct gap is forbidden or nearly so: its Kane energy 2|p|²/m is under 0.01 eV. No transition at that point up to 3.0 eV higher has a mean Kane energy of 1 eV.", "Direct absorption that is under 1 per μm, but can still matter in a thick piece, begins at the least direct gap of 3.66 eV.", "The polarisations' onsets lie close together: their spread, from where one reaches 1 per μm to where all do, is 0.07 eV.", "Up to 11 eV, the mean ε₂, smoothed by 0.1 eV, has a peak of 6.3 at 8.8 eV.", "The shift exceeds the gap that it corrects, so the strength of the absorption near the edge is uncertain. Where that absorption is strong, the index is uncertain too, even at long wavelengths. In a magnet one shift for all transitions is crude, and those within an ion's own shell, which colour many such crystals, are missing. Local fields would lower the index and the absorption most for light polarised perpendicular to its layers. In our tests on four layered semiconductors, that index less the one within the layers was 0.2 to 0.6 too high, so a large birefringence may be half the real one, and a small one many times too small or of the wrong sign. With Tl and Pu, spin–orbit coupling could lower the edge by anything from almost nothing to about 1.2 eV, and no value from this spectrum is corrected for that. If p, d or f levels of Tl and Pu form a band edge, spin–orbit coupling mixes them, which can brighten a weak or forbidden transition, though not one that parity forbids. r²SCAN+rVV10 misplaces the f levels of Pu, so the transitions from or to them are unreliable.", "The remaining notes are on the crystal's structure and ground state.", "The ground state's moments on plutonium are the spins alone, without the orbital moments that spin–orbit coupling brings. The real moments on plutonium, and their order, may be quite different, or they may vanish."]}, "run_times": {"this_property": ["HSE06 single point with band energies, 2 runs (24 atoms, 12 k-points, bands at 9 k-points, spin-polarised): 12 to 15 min each on 32 vCPUs (Intel Xeon).", "PBEsol+U single point, 2 runs (24 atoms, 6 k-points, spin-polarised): 32 to 67 s each on 4 vCPUs (Intel Xeon).", "PBEsol+U search for the lowest filling of the orbitals (24 atoms, 6 k-points, spin-polarised, light settings): 3.5 min on 4 vCPUs (Intel Xeon).", "r²SCAN+rVV10 single point with independent-particle optics (24 atoms, 60 k-points, 152 empty bands, k·p interpolation between the k-points, spin-polarised): 34 min on 32 vCPUs (Intel Xeon).", "r²SCAN+rVV10 single point with independent-particle optics (24 atoms, 60 k-points, 1 k-point for the optics, 62 empty bands, spin-polarised): 15 min on 16 vCPUs (Intel Xeon).", "Together these used 37 vCPU-hours."]}}